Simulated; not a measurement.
{"formula": "SrSn4Te5", "space_group": "Immm", "property": "Seebeck coefficient against doping and temperature", "of": {"carriers": "electrons"}, "method": {"name": "Boltzmann equation at a constant relaxation time, on r²SCAN's bands with spin–orbit coupling and without rVV10", "program": "The DFT code and BoltzTraP2 26.3.1", "known_error": "In our tests on 18 doped crystals with gaps under 1 eV in r²SCAN, it missed 76 measured coefficients by 24 μV/K in the median, and nine in ten by under 100. Our checks add no k-points between the lines that a note describes, so a value can occasionally be off by several times what they show, above all where many bands cross near an edge, as in a supercell."}, "notes": ["Each mass is that of one parabolic band with as many electrons and the same conductivity or Seebeck coefficient. Those are of the electrons alone, and count the undoped crystal's own among them.", "The values without an axis are for grains of all orientations side by side.", "While one sign of carrier conducts, the coefficient depends on how the relaxation time changes with energy, and not on its length. The second set of values has scattering in proportion to the density of states, which in doped crystals missed measurements by more, nearly always falling short, and sometimes had the wrong sign.", "Doping only moves the Fermi level in the static crystal's bands, which is crude at 10²¹ per cm³. Phonon drag and polarons are left out, and whether the crystal can be so doped or so heated isn't calculated.", "The remaining notes are on the crystal's structure and ground state.", "The ground state's two gaps alone don't show whether spin–orbit coupling has inverted the bands.", "Without spin–orbit coupling, a narrow gap in r²SCAN+rVV10 of a compound of Sb, Te, Hg or Tl can be too wide as well as too narrow.", "With spin–orbit coupling a gap in r²SCAN+rVV10 is usually too narrow, unless the bands are inverted, so it needn't be nearer the real one than the gap without."], "caution": "Some of these results are doubtful; see the notes after them.", "structure": {"cell": {"a": 4.526, "b": 6.401, "c": 22.737}, "sites": [["Sr", "2a", 0, 0, 0], ["Sn", "4i", 0, 0, 0.2024], ["Sn", "4i", 0, 0, 0.3989], ["Te", "2d", 0.5, 0, 0.5], ["Te", "4j", 0.5, 0, 0.1054], ["Te", "4j", 0.5, 0, 0.3013]], "relaxed_in": "r²SCAN+rVV10", "starting_structure": "a calculated one from the Alexandria database"}, "values": {"net_doping_per_cm3": [1e+18, 1e+19, 1e+20, 1e+21], "seebeck_coefficient_microvolt_per_K": {"300 K": [-336, -191, -101, -40], "600 K": [-352, -334, -183, -87], "900 K": [-49, -302, -252, -129]}, "seebeck_coefficient_with_scattering_by_density_of_states_microvolt_per_K": {"300 K": [-224, -64, -29, 3], "600 K": [-79, -170, -58, -7], "900 K": [107, -63, -101, -27]}, "seebeck_coefficient_by_axis_microvolt_per_K": {"a": {"300 K": [-322, -176, -98, -49], "600 K": [-282, -327, -189, -102], "900 K": [25, -269, -266, -144]}, "b": {"300 K": [-345, -202, -103, -33], "600 K": [-387, -339, -180, -70], "900 K": [-86, -312, -241, -107]}, "c": {"300 K": [-324, -172, -90, -59], "600 K": [-320, -319, -184, -138], "900 K": [-46, -314, -286, -188]}}, "conductivity_over_relaxation_time_1e18_per_ohm_m_s": {"300 K": [0.2, 1.8, 15, 91], "600 K": [0.2, 1.5, 13, 86], "900 K": [1.0, 1.5, 11, 82]}, "conductivity_over_relaxation_time_by_axis_1e18_per_ohm_m_s": {"a": {"300 K": [0.16, 1.4, 9.4, 71], "600 K": [0.15, 1.0, 8.7, 68], "900 K": [0.89, 1.2, 7.9, 66]}, "b": {"300 K": [0.36, 3.2, 30, 170], "600 K": [0.37, 2.8, 25, 160], "900 K": [1.8, 2.9, 21, 140]}, "c": {"300 K": [0.084, 0.71, 4.5, 29], "600 K": [0.073, 0.51, 4.1, 33], "900 K": [0.38, 0.55, 3.9, 37]}}, "undoped_seebeck_coefficient_microvolt_per_K": {"300 K": 117, "600 K": 36, "900 K": -1}, "undoped_seebeck_coefficient_with_scattering_by_density_of_states_microvolt_per_K": {"300 K": 335, "600 K": 202, "900 K": 124}, "undoped_seebeck_coefficient_by_axis_microvolt_per_K": {"a": {"300 K": 236, "600 K": 138, "900 K": 71}, "b": {"300 K": 33, "600 K": -27, "900 K": -38}, "c": {"300 K": 149, "600 K": 68, "900 K": 3}}, "undoped_conductivity_over_relaxation_time_1e18_per_ohm_m_s": {"300 K": 0.0016, "600 K": 0.14, "900 K": 1.0}, "undoped_conductivity_over_relaxation_time_by_axis_1e18_per_ohm_m_s": {"a": {"300 K": 0.0016, "600 K": 0.13, "900 K": 0.9}, "b": {"300 K": 0.0024, "600 K": 0.24, "900 K": 1.8}, "c": {"300 K": 0.00068, "600 K": 0.056, "900 K": 0.38}}, "undoped_carriers_of_each_sign_per_cm3": {"300 K": 3000000000000000.0, "600 K": 4e+17, "900 K": 4e+18}, "fermi_level_above_the_conduction_band_bottom_eV": {"300 K": [-0.02, 0.05, 0.16, 0.38], "600 K": [-0.13, -0.02, 0.13, 0.36], "900 K": [-0.19, -0.11, 0.07, 0.33]}, "conductivity_mass_in_electron_masses": {"300 K": [0.14, 0.16, 0.19, 0.31], "600 K": [0.19, 0.19, 0.22, 0.33], "900 K": [0.24, 0.24, 0.26, 0.34]}, "seebeck_mass_in_electron_masses": {"300 K": [0.29, 0.41, 0.78, 1.3], "600 K": [0.63, 0.68, 0.89, 1.5], "900 K": [0.95, 0.96, 1.1, 1.7]}, "highest_power_factor_over_relaxation_time_1e10_W_per_m_K2_s": {"300 K": 17, "600 K": 65, "900 K": 140}, "doping_at_that_power_factor_per_cm3": {"300 K": 6e+20, "600 K": 1e+21, "900 K": 1e+21}, "seebeck_coefficient_at_that_power_factor_microvolt_per_K": {"300 K": -52, "600 K": -87, "900 K": -129}, "with_a_coefficient_of_at_least_100_microvolt_per_K": {"highest_power_factor_over_relaxation_time_1e10_W_per_m_K2_s": {"300 K": 15, "600 K": 61}, "doping_at_that_power_factor_per_cm3": {"300 K": 1e+20, "600 K": 6e+20}, "seebeck_coefficient_at_that_power_factor_microvolt_per_K": {"300 K": -102, "600 K": -100}}, "gap_of_these_bands_eV": 0.33}, "ground_state": {"method": "r²SCAN+rVV10", "program": "dft", "energy_above_hull_meV_per_atom": 28, "magnetic_order": "none"}, "notes_on_the_results": {"notes": ["The undoped crystal's own electrons and holes change the coefficient by 10 μV/K or more up to 10¹⁸ per cm³ at 600 K and up to 10¹⁹ at 900 K, and the second set's often at heavier doping and lower temperature too. Those values hang on the gap, and on giving electrons and holes the same relaxation time. r²SCAN usually makes a gap too narrow. HSE06 gives these bands a gap of 0.48 eV.", "The bands have a gap of 0.33 eV, against a gap of 0.52 eV without spin–orbit coupling.", "Within 0.3 eV of their bottom, the conduction bands have minima at a point near k = (0, 0.44, 0.01) (2 valleys), at the zone-boundary point k = (0.5, 0.5, 0) (2 valleys, 0.11 eV higher) and at the zone-boundary point k = (0.5, 0.5, 0.5) (one valley, 0.29 eV higher). Here k is in the reciprocal axes of the conventional cell. Valleys with a barrier of under 15 meV between them count as one. Where two bands cross, the interpolation can make the crossing look like a valley.", "The sums count the calculated bands' states within 1.2 eV of the band edges, with BoltzTraP2's limit on the Fermi function's argument (fd._FD_XMAX) set to 60. For the second set, our script finds the mean squared velocity at each energy in bins of 0.005 meV, on up to eight randomly shifted k-meshes.", "BoltzTraP2 interpolated the bands from 1,996 k-points that symmetry leaves distinct, and misses further points near the edges by about 1 meV. The crystal's lattice planes lie up to 11.4 Å apart, so each k-point near a band edge was put on a line of 16 across the zone, at right angles to those planes. As a check, the sums were repeated with lines of half as many, and with a Fourier series that is smoother from one line to the next, each time with other random shifts. That changes the given tables of Seebeck coefficients and conductivities by 3% or less, with a coefficient's size taken as at least 86 μV/K and at most 500.", "The undoped values hang on the gap, and the coefficient above all on the assumption that electrons and holes have the same relaxation time. At 900 K the two sets disagree even in its sign, so the bands alone don't settle it. At 300 K they hold only for a perfect crystal, since a real one's defects can outnumber so few carriers.", "The highest power factor is sought among the dopings of 10¹⁷ to 10²¹ per cm³ that give the coefficient the carriers' own sign, and leave the Fermi level within 0.5 eV of the gap. At 600 and 900 K it is still rising at one of those limits. At 300 and 600 K its coefficient is under 100 μV/K in size, so the carriers' own conduction of heat would leave a poor thermoelectric."]}, "run_times": {"this_property": ["r²SCAN single point, 2 runs (10 atoms): 9 s (25 k-points) and 20 s (120 k-points) on 4 vCPUs (AMD EPYC).", "r²SCAN single point with band energies, 3 runs (10 atoms, 80 k-points): from 11 s (bands at 64 k-points) to 13 s (bands at 78 k-points) on 16 vCPUs (AMD EPYC), summing to 36 s.", "r²SCAN single point with band energies (10 atoms, 80 k-points, bands at 17 k-points): 19 s on 4 vCPUs (AMD EPYC).", "r²SCAN+SOC single point with band energies, 5 runs (10 atoms, 64 k-points): from 24 s (bands at 32 k-points) to 75 s (bands at 135 k-points) on 16 vCPUs, summing to 4.2 min.", "r²SCAN+SOC single point with band energies, 6 runs (10 atoms, 64 k-points): from 1.8 min to 5.2 min (both of those: bands at 239 k-points) on 16 vCPUs (Intel Xeon), summing to 22 min.", "BoltzTraP2, band interpolation and Boltzmann transport, 3 runs (10 atoms, 10 bands): from 35 s to 95 s (both of those: 1,996 irreducible k-points) on 4 vCPUs (AMD EPYC), summing to 3.2 min.", "BoltzTraP2, band interpolation and search for valleys (10 atoms, 10 bands, 570 irreducible k-points): 9 s on 4 vCPUs (AMD EPYC).", "Together these used 7.4 vCPU-hours."]}}